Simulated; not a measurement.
{"material": "amorphous SiO₂/largely crystalline HfO₂ with an oxide layer of 75% Ge and 25% Pr", "family": "dipole layers between amorphous silica and largely crystalline hafnia", "design": {"dopant": "Ge", "codopant": "Pr", "share": 25}, "added_cations_1e14_per_cm2": {"Ge": 5.44, "Pr": 1.81}, "method": "Learned potentials made this structure. NEP89 quenched the two films, and PET-MAD relaxed them, and then, with every mass set to 25 u, melted the middle of the stack at 5000 K, held it at 3200 K for 4.5 ps, cooled it to 1400 K in 9 ps and then to 100 K, and relaxed it. r²SCAN in our DFT code at 500 eV (PAW, Γ point, dipole correction) then relaxed it for up to 12 steps, towards 0.12 eV/Å. Atoms tagged 0 stayed where the potentials put them, and those tagged 2 moved as one body. The undoped stacks' and crystalline oxides' values were calculated beforehand in our DFT code, with the same PAW files. A threshold shift is the vacuum step of a blank, which is the same stack with a layer of HfO₂, less this stack's. The learned potential is poor for open 4f shells, so it melted La in place of Pr, and only the DFT relaxation tells the two apart. There Pr is trivalent, with its 4f electrons held in the core, so their levels are left out of the gap.", "check_against_measurements": "This method missed its check: for six elements, differences between mean shifts were 0.32 V off, where 0.25 was allowed and predicting no change gives 0.44. That supports a large change's direction, and not its size. The other quantities are unchecked. No measured shift was compared for Ge. No measured shift was compared for Pr.", "limits": "There is no silicon channel, gate metal or fixed charge, and the layer was put at the interface by hand. The potentials have no explicit long-range electrostatics. PET-MAD's energies favour large dipoles more than r²SCAN's do, so it probably exaggerates differences between layers. The slab's free faces can set its gap. The melt's height is fixed by an assumed volume for each oxide, which the added thickness mostly repeats.", "note": "This is one small glass. Its step scatters from glass to glass by 0.6 to 1.2 V, depending on the layer, so only the mean of many is a prediction. A state's shares are as our DFT code divides it among the atoms, and another division would give other shares.", "caution": "Some of these results are doubtful; see the notes after them.", "zero_of_the_shifts": "The blank only adds HfO₂ to HfO₂, which should shift nothing, yet its vacuum step lies 0.26 ± 0.05 V from that of the stack with no layer, for an unknown cause. So the zero of these shifts is unsure by about that much, and those from the blank were mostly more negative than the measured ones. This layer's mean shift is negative from the blank and positive from the stack with no layer, so the calculation doesn't show which way it moves a threshold.", "threshold_shift_of_all_cells_V": {"mean": -0.194, "standard_error": 0.071, "cells": 126, "mean_from_the_stack_with_no_layer": 0.079}, "r2SCAN": {"vacuum_step_hafnia_less_silica_eV": -3.046, "slab_gap_eV": 2.989, "highest_filled_state_shares": {"O": 0.95, "Si": 0.03, "Hf": 0.0, "Ge": 0.0, "Pr": 0.01}, "lowest_empty_state_shares": {"O": 0.39, "Si": 0.0, "Hf": 0.6, "Ge": 0.0, "Pr": 0.0}, "threshold_shift_V": 1.526, "largest_force_left_eV_per_angstrom": 0.103, "dopants": {"Ge": {"effective_coordination_number": 4.15, "oxygen_bond_angstrom": 1.765, "share_of_its_oxygens_on_Si": 0.29, "share_of_its_oxygens_on_Hf": 0.52}, "Pr": {"effective_coordination_number": 5.56, "oxygen_bond_angstrom": 2.428, "share_of_its_oxygens_on_Si": 0.38, "share_of_its_oxygens_on_Hf": 0.69}}, "Si_O_Si_bridges": 43, "oxygens_on_one_Si": 11, "O_O_bonds": 0}, "structure_from_the_learned_potentials": {"cell_angstrom": [10.5, 10.5, 29.0], "elements": "O Si O Si O O O Si O O Si Si O O Si Si O Si O Si O O O O O O Si O O Si Si O Si O O O O O O O O O Si O Si Si Si Si O O O O O O O O Si Si O O O O Si Si O O Si O O O O Si O O Hf O Hf O O O O O O O Hf Hf O Hf O O O O O O O O O O O Hf O Hf O O O Hf Hf O Hf O Hf O O O O Hf O O O O O Hf Hf Hf O Hf O Hf O O O O O Hf Hf O Hf Hf Hf O Hf O Hf O O O Ge O O O Pr Ge O Ge O O O O O O O O Ge O Ge Pr Ge", "tags": "10011010111001110001011000111001110010000001100101111000100010110011111012112111111111122212211122222221211122212221212122211111222121122221112211111111111111111111111", "positions_angstrom": [[6.04, 2.11, 12.388], [8.084, 5.656, 6.47], [2.458, 1.23, 7.666], [2.058, 2.049, 11.09], [4.11, 6.152, 9.779], [4.621, 7.228, 5.375], [2.388, 3.084, 9.727], [8.967, 0.831, 7.055], [3.49, 8.162, 11.957], [5.577, 8.301, 10.285], [4.408, 5.425, 11.188], [7.81, 8.662, 6.672], [7.625, 8.585, 8.305], [8.21, 6.322, 10.514], [2.332, 7.003, 12.003], [6.598, 9.187, 9.425], [8.011, 5.58, 8.099], [2.859, 3.557, 5.637], [8.404, 7.239, 6.143], [8.939, 6.654, 11.929], [5.014, 1.647, 7.113], [9.573, 8.101, 11.617], [10.014, 5.464, 12.172], [6.356, 9.006, 6.04], [0.539, 3.223, 7.835], [4.599, 8.04, 7.839], [5.154, 2.43, 11.042], [9.554, 4.234, 9.862], [4.184, 1.314, 14.402], [5.016, 5.669, 5.789], [3.93, 6.607, 8.265], [7.569, 9.762, 10.595], [1.219, 7.392, 9.093], [3.006, 5.521, 12.019], [9.648, 1.973, 6.106], [4.716, 5.544, 7.367], [1.524, 0.848, 10.071], [10.43, 6.488, 8.823], [6.643, 5.344, 5.705], [5.637, 10.237, 8.628], [2.336, 6.854, 8.023], [2.965, 3.714, 7.249], [6.07, 1.26, 8.26], [0.911, 3.255, 11.654], [5.084, 7.966, 11.773], [10.417, 3.417, 6.316], [4.815, 8.59, 6.309], [8.846, 9.551, 11.568], [9.85, 0.458, 8.349], [9.987, 10.442, 10.92], [7.956, 6.894, 13.214], [1.733, 1.305, 12.708], [1.507, 7.146, 10.656], [3.967, 4.629, 5.042], [7.546, 1.38, 7.613], [0.984, 8.976, 8.914], [6.931, 1.714, 16.48], [3.644, 0.997, 6.524], [3.87, 9.921, 6.094], [9.304, 4.615, 6.085], [3.703, 1.805, 11.334], [1.226, 3.705, 5.334], [9.081, 5.682, 9.285], [9.963, 3.968, 11.399], [8.76, 9.914, 6.267], [3.258, 1.998, 5.278], [0.357, 10.402, 9.517], [5.431, 6.398, 12.0], [5.931, 2.044, 9.669], [3.224, 2.182, 18.17], [8.337, 9.748, 13.143], [2.073, 2.758, 8.201], [8.542, 1.999, 20.184], [3.284, 9.03, 22.136], [10.107, 0.268, 16.583], [8.9, 9.194, 16.823], [1.532, 7.916, 22.421], [1.509, 7.291, 20.232], [1.808, 10.268, 19.803], [5.011, 2.568, 20.238], [3.218, 7.876, 18.305], [9.988, 9.929, 19.031], [5.124, 7.638, 20.326], [5.917, 5.492, 16.314], [4.622, 3.692, 18.412], [3.452, 6.509, 19.774], [4.866, 0.109, 19.407], [10.283, 0.003, 23.524], [8.531, 4.1, 23.95], [5.03, 4.1, 23.958], [7.289, 9.973, 18.975], [8.534, 1.295, 23.899], [1.534, 9.354, 23.948], [3.651, 4.174, 16.601], [10.123, 7.441, 18.288], [0.39, 4.944, 18.349], [10.282, 9.03, 22.135], [8.531, 9.352, 23.95], [5.032, 6.543, 23.901], [3.284, 5.25, 23.526], [10.279, 1.253, 21.94], [3.284, 10.5, 23.527], [1.529, 6.544, 23.893], [1.515, 2.384, 20.36], [1.528, 1.296, 23.897], [10.413, 1.255, 19.81], [10.142, 6.115, 19.839], [8.542, 7.817, 20.189], [6.782, 0.001, 23.526], [3.285, 3.78, 22.135], [8.53, 2.665, 22.424], [6.098, 0.349, 16.431], [6.778, 3.781, 22.137], [3.284, 1.254, 21.944], [5.033, 9.351, 23.954], [1.65, 3.248, 17.22], [6.777, 6.504, 21.944], [1.328, 7.31, 16.184], [6.78, 9.032, 22.134], [5.392, 5.36, 19.192], [10.282, 6.503, 21.94], [8.531, 7.916, 22.424], [6.781, 5.249, 23.528], [10.485, 5.951, 16.637], [1.805, 2.08, 15.667], [6.859, 6.464, 19.871], [1.432, 9.998, 17.034], [3.219, 1.147, 19.874], [1.535, 4.102, 23.95], [3.283, 6.504, 21.943], [5.036, 1.294, 23.903], [7.129, 7.438, 17.969], [8.534, 6.542, 23.894], [1.388, 8.768, 18.496], [6.661, 1.231, 19.722], [10.283, 3.778, 22.135], [5.032, 7.913, 22.425], [1.534, 2.665, 22.423], [10.283, 5.25, 23.523], [8.65, 5.978, 15.975], [2.366, 0.59, 14.439], [3.838, 6.649, 14.984], [5.031, 2.663, 22.427], [6.781, 1.255, 21.943], [3.036, 9.241, 14.9], [8.399, 5.212, 19.866], [5.358, 2.473, 13.953], [6.726, 8.129, 15.352], [0.634, 4.337, 15.762], [5.786, 8.862, 12.91], [5.226, 9.234, 17.562], [4.47, 5.089, 15.348], [1.517, 7.252, 13.39], [8.626, 8.828, 18.552], [0.266, 1.921, 17.942], [0.148, 0.333, 14.718], [6.405, 2.414, 17.964], [4.711, 4.141, 13.925], [8.97, 3.096, 12.304], [8.537, 1.591, 16.43], [2.98, 4.713, 19.094], [6.548, 2.683, 15.229], [2.404, 7.655, 14.853], [5.063, 4.027, 10.952], [7.27, 8.45, 13.695], [10.317, 2.527, 13.954], [7.161, 6.712, 16.298]]}, "structure_after_r2SCAN": {"cell_angstrom": [10.5, 10.5, 29.0], "elements": "O Si O Si O O O Si O O Si Si O O Si Si O Si O Si O O O O O O Si O O Si Si O Si O O O O O O O O O Si O Si Si Si Si O O O O O O O O Si Si O O O O Si Si O O Si O O O O Si O O Hf O Hf O O O O O O O Hf Hf O Hf O O O O O O O O O O O Hf O Hf O O O Hf Hf O Hf O Hf O O O O Hf O O O O O Hf Hf Hf O Hf O Hf O O O O O Hf Hf O Hf Hf Hf O Hf O Hf O O O Ge O O O Pr Ge O Ge O O O O O O O O Ge O Ge Pr Ge", "tags": "10011010111001110001011000111001110010000001100101111000100010110011111012112111111111122212211122222221211122212221212122211111222121122221112211111111111111111111111", "positions_angstrom": [[6.216, 1.962, 12.233], [8.084, 5.656, 6.47], [2.458, 1.23, 7.666], [2.154, 2.038, 11.028], [4.162, 6.145, 9.771], [4.621, 7.228, 5.375], [2.427, 3.107, 9.713], [8.967, 0.831, 7.055], [3.549, 8.1, 11.973], [5.617, 8.318, 10.309], [4.504, 5.395, 11.154], [7.81, 8.662, 6.672], [7.625, 8.585, 8.305], [8.242, 6.314, 10.513], [2.402, 6.921, 11.973], [6.618, 9.201, 9.424], [8.011, 5.58, 8.099], [2.859, 3.557, 5.637], [8.404, 7.239, 6.143], [9.023, 6.647, 11.89], [5.014, 1.647, 7.113], [9.624, 8.111, 11.589], [10.124, 5.484, 12.118], [6.356, 9.006, 6.04], [0.539, 3.223, 7.835], [4.599, 8.04, 7.839], [5.262, 2.416, 10.982], [9.563, 4.212, 9.888], [4.457, 1.185, 14.302], [5.016, 5.669, 5.789], [3.93, 6.607, 8.265], [7.609, 9.772, 10.585], [1.221, 7.39, 9.091], [3.094, 5.447, 11.977], [9.648, 1.973, 6.106], [4.716, 5.544, 7.367], [1.565, 0.851, 10.03], [10.43, 6.488, 8.823], [6.643, 5.344, 5.705], [5.637, 10.237, 8.628], [2.336, 6.854, 8.023], [2.965, 3.714, 7.249], [6.07, 1.26, 8.26], [0.954, 3.191, 11.64], [5.152, 7.936, 11.788], [10.417, 3.417, 6.316], [4.815, 8.59, 6.309], [8.893, 9.56, 11.538], [9.85, 0.458, 8.349], [10.035, 10.469, 10.918], [8.058, 6.865, 13.194], [1.932, 1.278, 12.621], [1.55, 7.134, 10.657], [3.967, 4.629, 5.042], [7.546, 1.38, 7.613], [0.984, 8.976, 8.914], [7.387, 1.468, 16.224], [3.644, 0.997, 6.524], [3.87, 9.921, 6.094], [9.304, 4.615, 6.085], [3.812, 1.786, 11.225], [1.226, 3.705, 5.334], [9.094, 5.654, 9.281], [10.007, 3.956, 11.426], [8.76, 9.914, 6.267], [3.258, 1.998, 5.278], [0.379, 10.414, 9.494], [5.51, 6.37, 11.982], [6.025, 2.09, 9.614], [3.695, 1.911, 17.954], [8.401, 9.754, 13.123], [2.073, 2.758, 8.201], [9.089, 1.662, 20.001], [3.839, 8.671, 21.916], [10.555, 0.056, 16.341], [9.391, 8.964, 16.651], [2.087, 7.557, 22.202], [2.042, 6.97, 19.993], [2.387, 9.948, 19.513], [5.546, 2.272, 20.02], [3.799, 7.632, 18.102], [10.534, 9.544, 18.928], [5.69, 7.31, 20.115], [6.32, 5.26, 16.127], [5.113, 3.398, 18.161], [3.996, 6.226, 19.54], [5.426, -0.161, 19.205], [10.838, -0.356, 23.305], [9.086, 3.741, 23.731], [5.585, 3.741, 23.738], [7.832, 9.673, 18.79], [9.089, 0.935, 23.68], [2.089, 8.995, 23.728], [4.061, 3.921, 16.411], [10.576, 7.118, 18.071], [0.886, 4.653, 18.085], [10.836, 8.671, 21.915], [9.086, 8.993, 23.73], [5.586, 6.184, 23.681], [3.838, 4.891, 23.307], [10.834, 0.894, 21.72], [3.839, 10.14, 23.307], [2.084, 6.185, 23.674], [2.053, 2.053, 20.152], [2.083, 0.937, 23.677], [10.959, 0.894, 19.606], [10.672, 5.8, 19.618], [9.069, 7.469, 19.998], [7.337, -0.358, 23.307], [3.84, 3.421, 21.916], [9.085, 2.306, 22.205], [6.61, 0.079, 16.184], [7.333, 3.422, 21.917], [3.839, 0.894, 21.725], [5.588, 8.992, 23.734], [2.07, 2.991, 17.07], [7.332, 6.145, 21.725], [1.846, 7.084, 16.194], [7.334, 8.673, 21.915], [5.917, 5.03, 18.976], [10.837, 6.143, 21.72], [9.086, 7.556, 22.204], [7.336, 4.89, 23.309], [10.94, 5.691, 16.393], [2.058, 1.757, 15.572], [7.402, 6.103, 19.651], [1.84, 9.744, 16.826], [3.755, 0.839, 19.642], [2.09, 3.743, 23.73], [3.838, 6.144, 21.723], [5.59, 0.935, 23.683], [7.644, 7.117, 17.784], [9.088, 6.182, 23.674], [1.899, 8.431, 18.194], [7.201, 0.957, 19.494], [10.838, 3.419, 21.915], [5.587, 7.554, 22.206], [2.089, 2.305, 22.203], [10.838, 4.891, 23.304], [9.097, 5.753, 15.74], [2.67, 0.393, 14.243], [4.22, 6.487, 14.86], [5.586, 2.304, 22.207], [7.336, 0.896, 21.723], [3.393, 9.071, 14.724], [8.952, 4.872, 19.682], [5.646, 2.314, 13.827], [7.025, 7.949, 15.344], [1.093, 4.088, 15.536], [5.856, 8.797, 12.961], [5.84, 8.916, 17.439], [4.838, 4.915, 15.184], [1.683, 7.089, 13.439], [9.162, 8.516, 18.364], [0.66, 1.657, 17.787], [0.517, 0.032, 14.473], [6.935, 2.13, 17.746], [5.016, 3.979, 13.758], [9.059, 3.123, 12.405], [9.001, 1.419, 16.052], [3.496, 4.426, 18.906], [6.855, 2.501, 15.082], [2.783, 7.49, 14.757], [5.193, 4.012, 10.951], [7.385, 8.425, 13.668], [10.602, 2.346, 13.841], [7.591, 6.45, 16.075]]}, "notes_on_the_results": {"known_limit": "Where our DFT code holds a lanthanide's 4f shell in the core, it uses pslibrary's PAW files with an added f projector. That projector was set by agreement with VASP, so a repeat in VASP isn't wholly independent. "}, "run_times": ["melt and quench of 2 cells with the learned potential PET-MAD, 64 runs (167 atoms): 2,354 to 7,652 s each on 4 vCPUs (AMD EPYC, Intel Xeon).", "r²SCAN relaxation in our DFT code, 128 runs (167 atoms): 115 to 1,089 s each on 16 vCPUs (AMD EPYC, Intel Xeon).", "HSE06 single point in our DFT code, 4 runs (167 atoms): 449 to 905 s each on 16 vCPUs (AMD EPYC, Intel Xeon)."]}